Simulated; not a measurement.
{"formula": "Ba4Mg", "space_group": "I4/mmm", "property": "Bader charges", "method": {"name": "r²SCAN, with Bader's analysis of the density", "program": "our DFT code", "known_error": "In our tests on over 100 crystals, our DFT code's and VASP's mean charges of an element differed by 0.01 e in the median, and by about 0.3 e at most, in perchlorates, where our DFT code's match a calculation with all the electrons."}, "notes": ["Sites are numbered by element in the order of the structure's list, and are given only where an element's atoms differ by 0.05 e or more.", "A Bader charge is not an oxidation state: in a salt it's usually smaller, and in an alloy it also counts how the atoms share the space.", "Our own script averages the atoms' charges, and gives any maximum of the density on a bond between two like atoms of a non-metal or metalloid to those atoms.", "Electrons between the atoms, as in an electride, count as an atom's unless the density has a maximum there."], "caution": "The crystal's structure or ground state is in some doubt; see the notes after the results.", "values": {"mean_charges_e": {"Ba": 0.32, "Mg": -1.28}, "charges_of_unlike_sites_e": {"Ba1": -0.02, "Ba2": 0.66}, "mean_basin_volumes_Å3": {"Ba": 58.5, "Mg": 55.0}}, "structure": {"cell": {"a": 4.406, "c": 29.776}, "sites": [["Ba", "4e", 0, 0, 0.1908], ["Ba", "4e", 0, 0, 0.4297], ["Mg", "2a", 0, 0, 0]], "relaxed_in": "r²SCAN", "starting_structure": "a calculated one from the Alexandria database"}, "ground_state": {"method": "r²SCAN", "program": "our DFT code", "energy_above_hull_meV_per_atom": 0, "magnetic_order": "ferromagnetic", "kind_of_order_is_decided_in_this_method": false}, "notes_on_the_results": {"notes": ["The remaining notes are on the crystal's structure and ground state.", "The magnetic order is undecided, since a rougher run with opposed spins, which are slight within the atomic spheres, ended near or below parallel spins and wasn't followed up. DFT often gives a metal weak moments that the real one lacks, so this one's may not be real."]}, "run_times": {"this_property": ["Our DFT code, r²SCAN single point with Bader charges, 2 runs (5 atoms, 324 k-points, spin-polarised): 7.5 to 14 min each on 4 vCPUs (AMD EPYC)."]}}